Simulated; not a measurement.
{"formula": "Hg2(AsO4)F", "space_group": "C2/c", "property": "point defect", "of": {"defect": "interstitial F"}, "method": {"name": "r²SCAN supercell at one k-point, searched from several starting structures in PBEsol, corrected for its size, and set against HSE06's band edges", "program": "VASP 6.6.1, with our DFT code for the band edges and the permittivity, and pydefect 0.10.1 for the correction", "known_error": "This sort of defect wasn't checked systematically, but donors' levels deeper than 0.1 eV were 0.4 eV from measured ones on average, and anion vacancies' 0.6 eV, and localised holes were up to 0.8 eV too deep; formation energies were 0.5 eV off for Schottky and Frenkel pairs, nearly all in halides, and a like calculation of neutral oxygen vacancies was 0.8 eV off."}, "notes": ["Charges from +1 to −1 were calculated, in a supercell of 96 atoms whose images lie 11.8 Å apart. There, at one mean-value k-point, away from Γ, VASP relaxed nine defect structures with PBEsol, and then, with r²SCAN, the best at each charge that the defect held. A relaxation stops, often at its first step in the second functional, once it is predicted to gain under 4 meV more in the first or 8 meV in the second, and that gain is counted. One that runs out of steps may have up to 50 meV left. The size correction (after Kumagai and Oba) uses a static permittivity of 10.7 to 15.9 by axis.", "Only its likeliest places were calculated, so a lower one may have been missed. Only the nearest neighbours are listed, so longer bonds may be left out.", "The remaining notes are on the crystal's structure and ground state.", "The gap in r²SCAN is typically 20 to 30% too narrow, by our tests."], "caution": "Some of these results are doubtful; see the notes after them.", "values": {"host_band_gap_eV": 2.21, "stable_charges": [0, -1], "further_charges_may_be_stable": true, "transition_levels": [{"charges": "0/-1", "above_valence_band_eV": 0.57, "below_conduction_band_eV": 1.63, "kind": "hole localised at the defect"}], "formation_energy_with_fermi_level_at_valence_band_top_eV": {"+1": 2.07, "0": 1.95, "-1": 2.53}, "formation_energy_with_fermi_level_in_mid_gap_eV": 1.42, "growth_for_these_energies": {"chemical_potentials_from_elements_at_0_K_eV": {"F": -2.28}, "in_equilibrium_with": ["solid Hg₃(AsO₄)₂ from the Materials Project", "solid HgF from the Materials Project", "solid HgAs₂O₆ from the Materials Project"]}, "unpaired_electrons": {"0": 1, "-1": 0}}, "structure": {"cell": {"a": 14.915, "b": 6.748, "c": 11.815, "beta": 124.04}, "sites": [["Hg", "8f", 0.0527, 0.2473, 0.4868], ["Hg", "8f", 0.1518, 0.3871, 0.8414], ["As", "8f", 0.1777, 0.1076, 0.3053], ["O", "8f", 0.0852, 0.0593, 0.1381], ["O", "8f", 0.1358, 0.2995, 0.3575], ["O", "8f", 0.1878, 0.0847, 0.904], ["O", "8f", 0.2034, 0.3414, 0.6752], ["F", "8f", 0.0124, 0.4147, 0.8913]], "relaxed_in": "r²SCAN", "starting_structure": "a guess, made by putting other elements into another crystal's structure, and relaxing or resizing it with learned potentials"}, "ground_state": {"method": "r²SCAN", "program": "our DFT code", "energy_above_hull_meV_per_atom": 0, "magnetic_order": "none"}, "notes_on_the_results": {"notes": ["Aligned by the mean electrostatic potential, HSE06's valence-band top lies 0.70 eV below r²SCAN's, and its conduction-band bottom 0.39 eV above r²SCAN's, whose gap is 1.11 eV with the supercell's settings. These values leave out spin–orbit coupling, which narrows the ground state's gap by 0.05 eV. Unless it is said below, a deep level stays put while those edges move, so its depth changes by that edge's shift.", "At the level (0/−1) the hole is localised on and around one O (one with 1 As and 2 Hg neighbours). Its energy is taken from the orbital that it empties, in the distorted cell with that orbital filled, since r²SCAN would spread it out, and moves with the valence-band top from r²SCAN to HSE06. In our tests holes that spread this far over their neighbours came out 0.2 to 0.3 eV too deep in a cell of the usual size. It isn't known whether the defect can turn positive, since no starting structure put a second hole into the first one's distortion.", "At a charge of −1, it has 1 As at 1.94 Å. At a charge of 0 the defect has the localised hole. 27% of its orbital is on one O, with 24% in all on two Hg and 6% on another O nearby. The first O's bond to As, of 1.73 Å, lengthens by 0.03 Å, and its 2 bonds to Hg, of 2.16 to 2.36 Å, change by between −0.02 and +0.04 Å.", "At a charge of +1 it or the atoms near it can rearrange, but the best such structure that was found misses being stable by 0.12 eV where it comes nearest: it has 1 O at 1.47 Å.", "By these energies the crystal can't form from F₂ and O₂ at 1000 K and 1 bar (−1.09 eV for F and −1.10 eV for O), so the growth that needs the least of those gases is taken, whether or not it is the best. From its element at 0 K, whatever else that would form, it costs 2.28 eV less.", "The following capture's numbers are only for information, and aren't settled, since the carrier is loosely trapped, and in GaN such a one's emission came out 0.8 eV too low. At a charge of 0 the defect can capture an electron from the conduction-band bottom, which frees 1.63 eV. The atoms then move, by 3.1 amu^½ Å in mass-weighted distance, and give 0.59 eV to phonons, so the emission peaks at 1.05 eV. Of that relaxation, 0.28 eV is the correction for the cell's size, mostly for the ions' polarisation beyond it. The motion and its forces are only those within the cell. By the forces that set off that motion, the phonons' mean energy is 52 meV, and so the Huang–Rhys factor is 11. That makes the band 0.41 eV wide at half its height in the cold, and 0.47 eV at 300 K. The two states' parabolas cross 0.47 eV up, which is the classical barrier to capture without light. Any error in HSE06's gap passes into these energies.", "Whether the perfect crystal traps a hole as deeply isn't known."]}, "run_times": {"this_property": ["Our DFT code, r²SCAN single point (32 atoms, 24 k-points): 27 s on 4 vCPUs (Intel Xeon).", "Our DFT code, r²SCAN single point (32 atoms, 72 k-points): 18 s on 16 vCPUs (Intel Xeon).", "Our DFT code, HSE06 single point with band energies (32 atoms, 45 k-points, bands at 1 k-point): 8.7 min on 32 vCPUs (Intel Xeon).", "Our DFT code, r²SCAN single point with band energies (32 atoms, 45 k-points, bands at 4 k-points): 13 s on 16 vCPUs (AMD EPYC).", "Our DFT code, r²SCAN DFPT Γ-point phonons, permittivity and Born charges with their ground state (32 atoms, 60 k-points, further k-points of its own for the field's response): 14 min on 16 vCPUs (Intel Xeon).", "pydefect, finite-size charge corrections, 18 runs: 2 to 3 s each on 4 vCPUs, summing to 40 s.", "Its runs, timed or not, include those on the perfect crystal, and any on an element, but not those behind its hull of competing phases."]}}